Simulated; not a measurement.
{"formula": "RbK3Pt2As2", "space_group": "Pm", "property": "plasma frequency and Fermi velocity", "method": {"name": "r²SCAN+rVV10", "program": "The DFT code and BoltzTraP2 26.3.1", "known_error": "In our tests on 28 metals, its plasma frequencies missed the measured ones by 13% in the median and were mostly too high, most of all in the magnets Fe and FeSn, at 1.7 and 2.6 times the measured."}, "notes": ["BoltzTraP2 interpolated the bands from 1996 irreducible k-points. The sums over the Fermi surface are at 300 K, without spin–orbit coupling. The plasma frequency is Drude's, unscreened. All electrons are taken to have one mean free path λ, which isn't calculated. Correlations that make electrons heavier are left out.", "These are the figures of the magnetic order that is given, and can change much with that order.", "The remaining notes are on the crystal's structure and ground state.", "r²SCAN+rVV10 can give a metal moments that are too large, or that the real one lacks, and can choose the wrong order."], "caution": "Some of these results are doubtful; see the notes after them.", "values": {"plasma_frequency_eV": 2.0, "rms_fermi_velocity_1e5_m_per_s": 3.91, "resistivity_times_mean_free_path_1e-16_ohm_m2": 51.7, "lowest_plasma_frequency_eV": 0.45, "highest_plasma_frequency_eV": 3.34, "resistivity_times_mean_free_path_along_best_axis_1e-16_ohm_m2": 18.8, "resistivity_times_mean_free_path_along_worst_axis_1e-16_ohm_m2": 734, "spin_polarisation_of_current_percent": -21}, "structure": {"cell": {"a": 6.193, "b": 5.736, "c": 6.357, "beta": 104.59}, "sites": [["Rb", "1a", 0, 0, 0], ["K", "1a", 0.3541, 0, 0.6626], ["K", "1b", 0.0581, 0.5, 0.3441], ["K", "1b", 0.71, 0.5, 0.6833], ["Pt", "2c", 0.5306, 0.2515, 0.1787], ["As", "1a", 0.7803, 0, 0.4353], ["As", "1b", 0.2855, 0.5, 0.9131]], "relaxed_in": "r²SCAN+rVV10", "starting_structure": "a calculated one from the Open Quantum Materials Database"}, "ground_state": {"method": "r²SCAN+rVV10", "program": "dft", "energy_above_hull_meV_per_atom": 4, "magnetic_order": "ferromagnetic", "kind_of_order_is_decided_in_this_method": false}, "notes_on_the_results": {"notes": ["The plasma frequency is 3.34 eV along b, 0.81 at 7° from [101] and 0.45 at 9° from [10−1], with a root mean square of 2.00.", "The resistivity times λ is 18.8 × 10⁻¹⁶ Ω m² along b, 275 at 10° from [101] and 734 at 12° from [10−1], with a harmonic mean of 51.7.", "The mean plasma frequency is 1.26 eV for the majority spin and 1.56 eV for the minority spin, which add in squares. In these sums the two spins have 0.08 and 0.19 states per eV and atom, with root-mean-square velocities of 4.45 and 3.65 × 10⁵ m/s. With one relaxation time, the current's spin polarisation is 21%, in favour of the minority spin.", "Its free electrons move almost only along one direction. Such a metal often opens a gap by a Peierls distortion, which needs a larger cell or less symmetry than the relaxation allows.", "The remaining notes are on the crystal's structure and ground state.", "The magnetic order is undecided, since a rougher run with opposed spins, which are slight within the atomic spheres, ended near or below parallel spins and wasn't followed up."]}, "run_times": {"this_property": ["r²SCAN+rVV10 single point with band energies, 8 runs (8 atoms, 400 k-points, spin-polarised): from 46 s (bands at 100 k-points) to 1.7 min (bands at 998 k-points) on 16 vCPUs, summing to 9.4 min.", "BoltzTraP2, band interpolation and Boltzmann transport, 4 runs (8 atoms): from 3 s (6 bands, 100 irreducible k-points) to 21 s (7 bands, 1,996 irreducible k-points) on 4 vCPUs (AMD EPYC), summing to 32 s.", "Together these used 2.6 vCPU-hours."]}}